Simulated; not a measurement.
{"reaction": "In(SiMe3)Cl2 → InCl2 + SiMe3", "what": "Loss of SiMe3 from dichloro(trimethylsilyl)indium as a radical, in the gas", "ligands": {"SiMe3": "trimethylsilyl"}, "about": "Each species is calculated as one uncharged molecule in vacuum, in its lowest form found, whatever its form in a real solid, liquid or vapour. Molecules are chosen to fill series, and some have never been made.", "series": ["Loss of SiMe3 from M(SiMe3)Cl2 as a radical, in the gas", "Loss of X from InCl2X as a radical, in the gas", "Loss of SiMe3 from In(SiMe3)Z2 as a radical, in the gas"], "method": {"program": "The DFT code, in Gaussian basis sets, with all electrons and scalar relativity (X2C).", "structures": "Shapes, conformers and spins were searched with the learned potential OrbMol-v2. The lowest few of each spin were then relaxed in PBE0-D3(BJ), which also gave the harmonic vibrations. That used x2c-TZVPPall on C and H, and the energies' basis on other atoms.", "energies": "Single points on those structures, each with a search for lower electronic states, in x2c-TZVPPall (quadruple zeta from K on) with added diffuse functions, and with no counterpoise correction. Open shells are unrestricted, and so is a singlet where that lowers it. Each species has the spin that is lowest in ωB97M-V, which is the main method. ωB97M(2) is a double hybrid.", "CCSD(T)": "On restricted Hartree–Fock orbitals, in x2c-TZVPPall, plus MP2's change on going to x2c-QZVPPall with added diffuse functions. Hf to Hg instead have cc-pwCVTZ-PP and cc-pwCVQZ-PP, with core potentials. The valence is correlated, with any shells just under it, and the rest is frozen. It isn't extrapolated to a complete basis.", "thermal_terms": "An ideal gas at 1 bar, of rigid rotors with PBE0-D3(BJ)'s unscaled harmonic vibrations. The entropy of modes under about 100 cm⁻¹ is damped by Grimme's formula. Only one conformer counts, so entropies and free energies of floppy molecules are rough. All the methods share these terms, and the spin–orbit shift.", "charges_and_bond_orders": "Intrinsic charges and spin populations come from the DFT code's own form of intrinsic atomic orbitals, and bond orders are Wiberg–Mayer indices in similar orbitals.", "spin_orbit_coupling": "Its shift is that of self-consistent two-component PBE0, in a triple-zeta basis with spin–orbit core potentials on heavy atoms. A light degenerate radical has its first-order lowering instead, and a free F, Cl or Br atom has its hydride's shift plus that lowering (an atom's from the DFT code's built-in PBE atom)."}, "check_against_measurements": "This reaction counts as unchecked, as the check had too few cases like it. On 36 measured main-group bond enthalpies (nearly all to H, halogens or alkyls, and none of them to Ga or In), ωB97M-V is off by a mean of 10 kJ/mol (3.1%), and passes the marks that were set beforehand.", "check_of_the_search": "Of 139 random reactions that were searched again, with 2.5 times the effort and other random starts, 0 of 263 species and 2 of 32 saddles came out over 4 kJ/mol lower. The largest fall in a barrier was 41 kJ/mol (13%). The reaction enthalpies moved by a mean of 0.1 kJ/mol (0.04%). That leaves out 1 whose repeat hadn't ended.", "products_less_reactants": {"enthalpy_at_298_K_kJ_per_mol": {"ωB97M-V": 281.7, "PBE0-D3(BJ)": 264.9, "r²SCAN-D4": 253.8, "ωB97M(2)": 279.7, "CCSD(T)": 276.2}, "agreement": "The 5 values agree on its sign. They span 28 kJ/mol, or 10% of ωB97M-V's.", "its_parts_kJ_per_mol": {"ωB97M-V electronic energy": 288.8, "spin–orbit shift": 0.2, "PBE0-D3(BJ) zero-point energy": -6.1, "heating to 298 K": -1.2}, "PBE0-D3(BJ)_entropy_at_298_K_J_per_mol_K": 157, "ωB97M-V_Gibbs_energy_at_1_bar_kJ_per_mol": {"298 K": 235, "500 K": 201, "700 K": 167}, "D3(BJ)_dispersion's_part_of_PBE0's_value_kJ_per_mol": 11.5}, "the_broken_bond_in_PBE0-D3(BJ)": {"ligand": "SiMe3", "distances_Å": {"In–Si": 2.579}, "bond_order": 0.85, "relaxed_force_constant_N_per_m": 115, "ligand's_intrinsic_charge_e": 0.11, "ligand's_Bader_charge_e": 0.21, "electronic_energy_to_part_the_unrelaxed_fragments_kJ_per_mol": 275, "their_relaxation_afterwards_kJ_per_mol": {"the rest": -3, "the ligand": -1}}, "ceilings_on_the_rate": {"method": "A rough ceiling, as no path was searched: the equilibrium constant, times the rate at which the two products would rejoin if every collision of hard spheres 5 Å across did so, and at most kT/h. A barrier to rejoining, a change of spin or the need to line up makes the real rate lower, perhaps by powers of ten. It's the forward rate alone, in the high-pressure limit, so a small molecule at a reactor's pressure can be far slower, and a surface far faster. The rates aren't checked against measurements, and an error of 10 kJ/mol changes one 8-fold at 300 °C. The methods share their entropies, whose error can be tenfold too, and isn't in the spread.", "200 °C": {"log10_of_the_rate_per_s": {"ωB97M-V": -12.9, "PBE0-D3(BJ)": -11.1, "r²SCAN-D4": -9.9, "ωB97M(2)": -12.7, "CCSD(T)": -12.3}, "spread_across_methods_in_powers_of_ten": 3.1, "in_ωB97M-V": {"set_by": "the products' parting", "ΔH_kJ_per_mol": 279, "log10_of_the_prefactor_of_exp(−ΔH/RT)_per_s": 17.9}}, "300 °C": {"log10_of_the_rate_per_s": {"ωB97M-V": -7.5, "PBE0-D3(BJ)": -6.0, "r²SCAN-D4": -4.9, "ωB97M(2)": -7.3, "CCSD(T)": -7.0}, "spread_across_methods_in_powers_of_ten": 2.5, "in_ωB97M-V": {"set_by": "the products' parting", "ΔH_kJ_per_mol": 278, "log10_of_the_prefactor_of_exp(−ΔH/RT)_per_s": 17.8}}, "400 °C": {"log10_of_the_rate_per_s": {"ωB97M-V": -3.7, "PBE0-D3(BJ)": -2.4, "r²SCAN-D4": -1.5, "ωB97M(2)": -3.5, "CCSD(T)": -3.2}, "spread_across_methods_in_powers_of_ten": 2.2, "in_ωB97M-V": {"set_by": "the products' parting", "ΔH_kJ_per_mol": 276, "log10_of_the_prefactor_of_exp(−ΔH/RT)_per_s": 17.8}}}, "species": [{"species": "In(SiMe3)Cl2", "name": "dichloro(trimethylsilyl)indium", "formula": "C3H9Cl2InSi", "spin": "singlet", "starts_relaxed": {"by the learned potential": 24, "by DFT, until clearly higher": 1}, "in_PBE0-D3(BJ)": {"bonds_to_the_centre": [{"ligand": "SiMe3", "count": 1, "distances_Å": {"In–Si": 2.579}, "bond_order": 0.85, "relaxed_force_constant_N_per_m": 115, "ligand's_intrinsic_charge_e": 0.11}, {"ligand": "Cl", "count": 2, "distances_Å": {"In–Cl": 2.345}, "bond_order": 0.88, "relaxed_force_constant_N_per_m": 182, "ligand's_intrinsic_charge_e": -0.4}], "angles_degrees": {"Cl–In–Cl": [109], "Cl–In–Si": [125, 126]}, "centre's_charge_e": {"intrinsic": 0.7, "Bader": 1.03}, "dipole_moment_D": 6.04, "highest_filled_level_eV": -7.59, "orbital_gap_eV": 5.75, "zero_point_energy_kJ_per_mol": 298.0, "entropy_at_298_K_J_per_mol_K": 492, "strongest_harmonic_infrared_bands_[cm⁻¹,km/mol]": [[290, 43], [348, 76], [359, 38], [862, 350], [1276, 57]], "atoms_Å": "In 0.000 0.000 0.000; C 1.957 -1.172 2.794; Si 1.924 -1.436 0.941; C 3.512 -0.838 0.154; C 1.572 -3.222 0.517; H 2.775 -1.754 3.229; H 1.028 -1.497 3.265; H 2.120 -0.123 3.047; H 4.358 -1.400 0.562; H 3.681 0.221 0.354; H 3.505 -0.982 -0.928; H 0.618 -3.549 0.935; H 1.536 -3.378 -0.562; H 2.359 -3.862 0.925; Cl -2.093 -0.785 -0.711; Cl 0.061 2.331 -0.260"}}, {"species": "InCl2", "name": "indium dichloride", "formula": "Cl2In", "spin": "doublet", "⟨S²⟩_in_ωB97M-V": 0.755, "starts_relaxed": {"by the learned potential": 8, "by DFT, until clearly higher": 3}, "in_PBE0-D3(BJ)": {"bonds_to_the_centre": [{"ligand": "Cl", "count": 2, "distances_Å": {"In–Cl": 2.352}, "bond_order": 0.95, "relaxed_force_constant_N_per_m": 178, "ligand's_intrinsic_charge_e": -0.36}], "angles_degrees": {"Cl–In–Cl": [119]}, "centre's_charge_e": {"intrinsic": 0.72, "Bader": 1.12}, "centre's_intrinsic_spin_population": 0.67, "dipole_moment_D": 2.57, "highest_filled_level_eV": -7.11, "orbital_gap_eV": 2.65, "zero_point_energy_kJ_per_mol": 4.5, "entropy_at_298_K_J_per_mol_K": 312, "strongest_harmonic_infrared_bands_[cm⁻¹,km/mol]": [[320, 19], [349, 82]], "atoms_Å": "In 0.000 0.000 0.000; Cl -2.211 -0.617 0.513; Cl 1.285 -1.389 -1.397"}}, {"species": "SiMe3", "name": "trimethylsilyl radical", "formula": "C3H9Si", "smiles": "C[Si](C)C", "spin": "doublet", "⟨S²⟩_in_ωB97M-V": 0.751}], "run_times": ["search over shapes, conformers and spins, with the learned potential OrbMol-v2, 3 runs (3 to 16 atoms): 12 to 57 s each on 4 vCPUs (AMD EPYC).", "PBE0-D3(BJ) relaxations and vibrations, in the DFT code (16 atoms): 219 s on 8 vCPUs (AMD EPYC).", "single points in four functionals, with PBE0's charges and bond orders, in the DFT code (16 atoms): 129 s on 8 vCPUs (AMD EPYC).", "PBE0-D3(BJ) relaxations and vibrations, in the DFT code, 2 runs (3 to 13 atoms): 36 to 102 s each on 4 vCPUs (AMD EPYC).", "single points in four functionals, with PBE0's charges and bond orders, in the DFT code, 2 runs (3 to 13 atoms): 38 to 43 s each on 4 vCPUs (AMD EPYC).", "PBE0 single points without and with spin–orbit coupling, in the DFT code (16 atoms): 20 s on 8 vCPUs (AMD EPYC).", "CCSD(T) in a triple-zeta basis, and MP2 in a quadruple-zeta one, in the DFT code, 2 runs (13 to 16 atoms): 49 to 491 s each on 16 vCPUs (AMD EPYC, Intel Xeon).", "PBE0 single points without and with spin–orbit coupling, in the DFT code, 2 runs (3 to 13 atoms): 22 to 23 s each on 4 vCPUs (AMD EPYC).", "CCSD(T) in a triple-zeta basis, and MP2 in a quadruple-zeta one, in the DFT code (3 atoms): 14 s on 8 vCPUs (AMD EPYC).", "PBE0-D3(BJ) single points of the two unrelaxed fragments, in the DFT code (3 atoms): 8 s on 4 vCPUs (AMD EPYC)."]}